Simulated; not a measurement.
{"formula": "C8H7NO2", "space_group": "P2_1", "property": "relaxed structure and formation energy", "method": {"name": "r²SCAN+rVV10", "program": "dft", "known_error": "On molecular and organic crystals with hydrogen in our tests, none with a Hubbard U, it put 14 formation energies 0.1 eV per atom below their measured enthalpies, and made volumes 5% too small, on average. Its competing phases and elements may have used any of our builds. Put on one zero, their energies agreed within 0.13 meV per atom in nine of ten, but about one magnetic run in fifty ended in another state."}, "notes": ["The hull is built from a list of measured and predicted phases of these elements, in the same method. Most of those were relaxed by a learned potential and then loosely by DFT, which in a few left the potential's cell as it was.", "The formation energy leaves out zero-point energy, which matters with so much hydrogen, and in our tests those of compounds rich in N–H bonds lay 0.06 to 0.19 eV per atom below their measured enthalpies.", "The cohesive energy is relative to free atoms, and not to free molecules.", "An organic compound can lie far above the hull and still keep, since its bonds change only over high barriers.", "The groups are judged by their atoms' distances, and leave out bonds to metals.", "A label such as C1 counts that element's sites, in the structure's order.", "The formation energy is relative to graphite, H₂ molecules, O₂ molecules and N₂ molecules.", "Our list of phases has no other structure of this formula, so none was compared.", "In a crystal of molecules, the gap in r²SCAN+rVV10 was typically 35 to 45% narrower than by G₀W₀ in our tests."], "caution": "Some of these results are doubtful; see the notes after them.", "structure": {"cell": {"a": 3.824, "b": 7.029, "c": 12.23, "beta": 95.45}, "sites": [["C", "2a", 0.0445, 0, 0.1627], ["C", "2a", 0.021, 0.2605, 0.2928], ["C", "2a", 0.1299, 0.6379, 0.6365], ["C", "2a", 0.1116, 0.1907, 0.1918], ["C", "2a", 0.1069, 0.3808, 0.7663], ["C", "2a", 0.1948, 0.4474, 0.6646], ["C", "2a", 0.3609, 0.3231, 0.5897], ["C", "2a", 0.3958, 0.4796, 0.131], ["H", "2a", 0.1192, 0.9489, 0.0845], ["H", "2a", 0.0664, 0.4074, 0.3169], ["H", "2a", 0.2021, 0.6889, 0.558], ["H", "2a", 0.161, 0.2344, 0.7891], ["H", "2a", 0.3245, 0.2354, 0.0451], ["H", "2a", 0.3598, 0.5447, 0.2108], ["H", "2a", 0.4167, 0.3912, 0.5115], ["O", "2a", 0.4505, 0.0623, 0.9389], ["O", "2a", 0.5622, 0.6562, 0.3915], ["N", "2a", 0.2689, 0.3016, 0.1158]], "relaxed_in": "r²SCAN+rVV10", "before_relaxation": {"source": "a measured one from the Crystallography Open Database", "space_group": "P2_1", "cell": {"a": 4.391, "b": 6.917, "c": 11.793, "beta": 97.81}, "sites": [["C", "2a", 0.0287, 0, 0.1624], ["C", "2a", 0.0538, 0.2685, 0.2949], ["C", "2a", 0.1226, 0.6631, 0.6382], ["C", "2a", 0.1287, 0.1847, 0.1936], ["C", "2a", 0.1443, 0.396, 0.7695], ["C", "2a", 0.2221, 0.4776, 0.6686], ["C", "2a", 0.4104, 0.3699, 0.5969], ["C", "2a", 0.4235, 0.4582, 0.1307], ["H", "2a", 0.0795, 0.9444, 0.0937], ["H", "2a", 0.1229, 0.3949, 0.317], ["H", "2a", 0.1765, 0.7191, 0.5701], ["H", "2a", 0.2107, 0.2689, 0.7911], ["H", "2a", 0.3479, 0.2137, 0.0597], ["H", "2a", 0.3751, 0.5359, 0.1923], ["H", "2a", 0.4608, 0.4324, 0.5302], ["O", "2a", 0.411, 0.0268, 0.9347], ["O", "2a", 0.4921, 0.7063, 0.3838], ["N", "2a", 0.3079, 0.2797, 0.1197]]}}, "values": {"formation_energy_eV_per_atom": -0.228, "energy_above_hull_meV_per_atom": 213, "cohesive_energy_eV_per_atom": 5.15, "band_gap_eV": 2.8, "gap_is_direct": false, "least_direct_gap_eV": 2.85, "density_g_per_cm3": 1.51, "volume_Å3_per_atom": 9.09, "magnetic_order": "none", "covalent_groups_of_non_metals_per_formula_unit": {"C8H7NO2": 1}, "dimensions_of_bonding": 0, "is_polar": true, "nearest_neighbours_Å": {"H–N": 1.02, "C–H": 1.08, "C–O": 1.23, "C–N": 1.35, "C–C": 1.37}, "neighbours": {"C1, C2, C3 and C5": "1 H at 1.08 Å and 2 C at 1.37 to 1.40 Å (C–C–C 119 to 121°)", "C4": "1 N at 1.39 Å and 2 C at 1.40 Å", "C6": "3 C (2 at 1.40 and 1 at 1.46 Å)", "C7": "1 H at 1.11 Å, 1 O at 1.23 Å and 1 C at 1.46 Å (O–C–C 125°)", "C8": "1 H at 1.10 Å, 1 O at 1.23 Å and 1 N at 1.35 Å (O–C–N 122°)", "H1, H2, H3, H4, H6 and H7": "1 C at 1.08 to 1.11 Å", "H5": "1 N at 1.02 Å, facing 1 O at 1.88 Å (N–H···O 166°)", "O1 and O2": "1 C at 1.23 Å", "N": "1 H at 1.02 Å and 2 C at 1.35 and 1.39 Å (C–N–C 127°)"}, "lowest_mixture_of_other_formulas": [{"formula": "C", "share_of_atoms": 0.444}, {"formula": "NH3·H2O", "space_group": "Pbca", "share_of_atoms": 0.389, "formation_energy_eV_per_atom": -0.675}, {"formula": "H2O", "space_group": "R-3", "share_of_atoms": 0.167, "formation_energy_eV_per_atom": -1.067, "structure_is_from": "the Materials Project"}], "energy_above_that_mixture_meV_per_atom": 213}, "measured": ["The calculation began from the structure of COD 4303544 (Inorganic Chemistry, 2009, doi:10.1021/ic900202e).", "Measured: volume 9.86 Å³/atom (110 K, diffraction)."], "notes_on_the_results": {"notes": ["DFT reaches this structure both by itself and after a learned potential has taken the relaxation's first steps. No distortion of lower symmetry was looked for, except any that an order of spins or orbitals brings, so the crystal may be unstable against one.", "The crystal's relaxation moved far from the starting structure.", "Its volume ends 8% smaller and its cell's a ends 13% shorter than in the measured structure from which it began. The calculation leaves out thermal and zero-point expansion.", "The strongest bonds, judged by their lengths, form separate C₈H₇O₂N groups, and the shortest contact between those is H–O at 1.88 Å. Between atoms other than H it is O–N at 2.88 Å.", "No moments survive from a start with parallel spins.", "The band gap is indirect, from the zone-boundary point k = (0.5, 0, 0) to a point near k = (0.49, 0.33, −0.53). The least direct gap lies at a point near k = (0.5, 0.26, −0.28). Here k is in the reciprocal axes of the conventional cell."]}, "run_times": {"relaxation_and_ground_state": ["The learned potential PET-MAD, first guess at the structure, which DFT may not use (36 atoms): 26 s on 4 vCPUs (AMD EPYC).", "r²SCAN+rVV10 single point, 2 runs (36 atoms, 30 k-points, spin-polarised): 10 to 13 s each on 16 vCPUs (AMD EPYC).", "r²SCAN+rVV10 relaxation, 5 runs (36 atoms): from 5 s (36 k-points, 2 steps) to 36 s (30 k-points, 18 steps) on 16 vCPUs, summing to 85 s.", "r²SCAN+rVV10 single point with band energies, 3 runs (36 atoms, 36 k-points): from 10 s (bands at 46 k-points) to 17 s (bands at 94 k-points) on 16 vCPUs (AMD EPYC), summing to 39 s.", "Together these used 41 vCPU-minutes."]}}